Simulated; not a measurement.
{"title": "Na dissolved in Nb₄N₃", "series": ["Guests in Nb₄N₃, between the sites", "Guests in Nb₄N₃, on the Nb site", "Na in conducting nitrides, between the sites", "Na in conducting nitrides, on a metal's site"], "method": "Plane-wave PAW DFT in our DFT code, in a neutral periodic cell of the ideal crystal, of fixed size, at 0 K, with no zero-point energy or spin–orbit coupling. The learned potential PET-OMat-S 1.0 proposed starting structures, and gives none of the values. r²SCAN relaxed them with quicker settings: a 2×2×2 k-mesh, a smearing of 0.2 eV, coarser grids, larger cores for a host's late metals, and plane waves that fade out around 390 eV. r²SCAN's energies are single points at those structures, on a 6×6×6 mesh (interpolated from a coarser one) with that cutoff at 510 eV and a search for lower electronic and magnetic states, and are extrapolated from a smearing of 0.1 eV to none. PBEsol, RPBE and optB86b-vdW gave single points on the coarse mesh, with spin only where r²SCAN has moments and with those structures stretched to each one's own lattice, and take r²SCAN's correction for the mesh.", "definitions": "A solution energy is that of putting one guest atom in the crystal, and is positive where that costs energy. The guest comes from body-centred cubic Na. A removed host atom goes to a reservoir at either of two limits. Each is where the host meets that pure element (body-centred cubic Nb; N₂ gas) or, if that comes first, where the other element's vacancies cost nothing. Each method has its own limits, which are named as in r²SCAN. These are outer bounds, which ignore antisites, the host's other compounds and any that the guest would form. A relaxation volume is by how much the defect would swell the crystal at a fixed shape (which the bulk modulus also assumes), from the cell's pressure. The strain energy is roughly what that swelling would take off the solution energy, and hasn't been taken off. A route's highest saddle includes the making of any vacancy, and so is its activation energy in equilibrium, along its easiest direction. Routes and sites that aren't listed aren't compared, and may be lower.", "known_errors": "These solution energies haven't been checked against measurements. Interstitials' barriers in compounds haven't been checked against measurements. In compounds, activation energies were on average 51% off the measured ones, and 9 of 10 were too high. That misses our mark for the values. In tests, a final mesh 1.6 times as dense moved 9 solution energies by 0.03 eV on average (0.9% of their size, and 0.06 eV at most). Cells of twice the size moved 15 solution energies by 0.05 eV on average (1.4% of their size, and 0.19 eV at most). VASP in our DFT code's place moved 9 solution energies by 0.01 eV on average (0.3% of their size, and 0.03 eV at most).", "host": {"name": "Nb₄N₃", "structure": "Nb₄N₃ type, which is rock salt with ordered vacancies on a quarter of the nitrogen sites", "space_group": "I4/mmm (139)", "r²SCAN lattice constants, Å": [4.396, 4.396, 8.615], "r²SCAN bulk modulus, GPa": 299, "supercell": "112 sites, at least 12.31 Å from their images", "formation energy, eV per atom": {"r²SCAN": -1.13, "PBEsol": -1.17, "RPBE": -0.84, "optB86b-vdW": -1.16}, "r²SCAN mean Bader charges, e": {"Nb": 1.36, "N": -1.82}, "r²SCAN chemical potentials, in eV from the pure elements'": {"Nb-rich (where N vacancies cost nothing)": {"Nb": -0.1, "N": -2.51}, "N-rich (where Nb vacancies cost nothing)": {"Nb": -1.73, "N": -0.34}}}, "sites": {"on the Nb site": {"solution energy, eV": {"against pure Nb": {"r²SCAN": 1.29, "PBEsol": 1.83, "RPBE": 1.49, "optB86b-vdW": 1.58}, "Nb-rich (where N vacancies cost nothing)": {"r²SCAN": 1.19, "PBEsol": 1.81, "RPBE": 1.41, "optB86b-vdW": 1.56}, "N-rich (where Nb vacancies cost nothing)": {"r²SCAN": -0.44, "PBEsol": -0.23, "RPBE": 0.04, "optB86b-vdW": -0.45}}, "agreement": "r²SCAN, PBEsol, RPBE and optB86b-vdW put its value against pure Nb from 1.29 to 1.83 eV, a spread of 42% of r²SCAN's value.", "in r²SCAN": {"guest's nearest atoms' distances, Å": {"N": [2.25, 2.25, 2.25, 2.25, 2.32]}, "guest's Bader charge, e": 0.81, "guest's Bader volume, Å³": 6.3, "guest's moment, μB": 0.0, "relaxation volume, Å³": 0.8, "those distances in the perfect crystal, Å": {"N": [2.2, 2.2, 2.2, 2.2, 2.23]}, "guest's distance from the site, Å": 0.02, "largest move of a host atom, Å": 0.07, "strain energy of the fixed cell, eV": 0.0, "atoms around the guest (x y z from it, Å)": "N 0.00 -2.24 0.11; N -2.24 0.00 0.10; N 0.00 2.24 0.11; N 2.24 0.00 0.11; N 0.00 0.00 2.32; Nb 0.00 2.27 -2.06; Nb 2.27 0.00 -2.06; Nb -2.27 0.00 -2.06; Nb 0.00 -2.27 -2.06; Nb 2.18 -2.18 0.17; Nb -2.18 2.18 0.17; Nb 2.18 2.18 0.17; Nb -2.18 -2.18 0.17; Nb 0.00 2.18 2.24; Nb -2.18 0.00 2.24; Nb 2.18 0.00 2.24; Nb 0.00 -2.18 2.24", "each Wyckoff site's energy over the lowest, with the quicker settings, eV": [["4c", 0.89], ["4e", 0.0]]}}, "added, as an interstitial": {"solution energy, eV": {"r²SCAN": 7.51, "PBEsol": 7.49, "RPBE": 7.52, "optB86b-vdW": 7.32}, "agreement": "r²SCAN, PBEsol, RPBE and optB86b-vdW put it from 7.32 to 7.52 eV, a spread of 3% of r²SCAN's value.", "in r²SCAN": {"form": "The guest lies off the sites, 1.7 Å from the nearest.", "guest's nearest atoms' distances, Å": {"Nb": [2.26, 2.3, 2.3, 2.74, 2.79, 2.79], "N": [2.34, 2.34, 2.48]}, "guest's Bader charge, e": 0.65, "guest's Bader volume, Å³": 5.7, "guest's moment, μB": 0.0, "relaxation volume, Å³": 13.5, "atoms around the guest (x y z from it, Å)": "Nb -0.66 -0.66 2.06; Nb 2.14 -0.53 -0.64; Nb -0.54 2.14 -0.64; N 1.67 -0.45 1.58; N -0.45 1.67 1.58; N 1.72 1.72 -0.50; Nb -0.44 -0.44 -2.67; Nb -0.44 -2.70 -0.56; Nb -2.70 -0.44 -0.56; Nb 1.73 1.73 1.77; N -0.44 -2.70 1.63; N -2.70 -0.44 1.63; N 1.79 -2.65 -0.49; N -2.65 1.79 -0.49; N 1.82 -0.45 -2.71; N -0.46 1.82 -2.71", "strain energy of the fixed cell, eV": 0.13}}}, "compared": {"Nb-rich (where N vacancies cost nothing)": {"lowest of these sites": {"r²SCAN": "Nb site", "PBEsol": "Nb site", "RPBE": "Nb site", "optB86b-vdW": "Nb site"}, "each route's highest saddle over the guest on its lowest site, eV": {"as an interstitial": {"r²SCAN": 8.59, "PBEsol": 8.46, "RPBE": 8.49, "optB86b-vdW": 8.34}, "by Nb vacancies": {"r²SCAN": 5.25, "PBEsol": 5.74, "RPBE": 4.75, "optB86b-vdW": 5.5}}, "lowest of these routes": {"r²SCAN": "by Nb vacancies", "PBEsol": "by Nb vacancies", "RPBE": "by Nb vacancies", "optB86b-vdW": "by Nb vacancies"}}, "N-rich (where Nb vacancies cost nothing)": {"lowest of these sites": {"r²SCAN": "Nb site", "PBEsol": "Nb site", "RPBE": "Nb site", "optB86b-vdW": "Nb site"}, "each route's highest saddle over the guest on its lowest site, or in a pair with a vacancy where that lies lower, eV": {"as an interstitial": {"r²SCAN": 10.25, "PBEsol": 10.49, "RPBE": 9.87, "optB86b-vdW": 10.36}, "by Nb vacancies": {"r²SCAN": 3.65, "PBEsol": 3.7, "RPBE": 3.38, "optB86b-vdW": 3.49}}, "such a pair's depth under the lowest site, with its vacancy paid for and with no clusters, eV": {"on Nb sites": {"r²SCAN": 0.03, "PBEsol": -0.19, "RPBE": -0.01, "optB86b-vdW": -0.06}}, "lowest of these routes": {"r²SCAN": "by Nb vacancies", "PBEsol": "by Nb vacancies", "RPBE": "by Nb vacancies", "optB86b-vdW": "by Nb vacancies"}}}, "run_times": ["r²SCAN relaxation of the perfect supercell, in our DFT code (112 atoms): 61 s on 16 vCPUs (AMD EPYC).", "r²SCAN single points at the full cutoff, on the fine mesh with a search for lower electronic states, and on the coarse mesh, in our DFT code (112 atoms): 877 s on 16 vCPUs (AMD EPYC).", "single points in PBEsol, RPBE, optB86b-vdW, in our DFT code (112 atoms): 143 s on 8 vCPUs (AMD EPYC).", "relaxations of a reference crystal or molecule in each functional, in our DFT code, 8 runs (1 to 7 atoms): 7 to 106 s each on 8 vCPUs (AMD EPYC).", "a search for single sites' forms with the learned potential PET-OMat-S 1.0, which only proposes structures (112 atoms): 86 s on 4 vCPUs (AMD EPYC).", "r²SCAN relaxations of one site, in our DFT code (112 atoms): 192 s on 8 vCPUs (Intel Xeon 6975P-C).", "r²SCAN single points at the full cutoff, on the fine mesh with a search for lower electronic states, and on the coarse mesh, in our DFT code, 4 runs (112 to 113 atoms): 43 to 47 s each on one H100.", "single points in PBEsol, RPBE, optB86b-vdW, in our DFT code, 2 runs (112 to 113 atoms): 12 to 19 s each on one H100.", "a search for forms and paths with the learned potential PET-OMat-S 1.0, which only proposes structures, 2 runs (113 atoms): 1,965 to 2,083 s each on 8 vCPUs (AMD EPYC, Intel Xeon).", "a stretch of the search for the lowest path, which is many r²SCAN relaxations and elastic bands, in our DFT code (113 atoms): 685 s on one H100."]}